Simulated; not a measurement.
{"formula": "KNdS2", "space_group": "R-3m", "property": "point defect", "of": {"defect": "interstitial H"}, "method": {"name": "DD-RSH-CAM supercell at one k-point, with the atoms held where r²SCAN+rVV10 left them after a search in PBEsol, and corrected for its size", "program": "VASP 6.6.1, with our DFT code for the band gap and the permittivities, and pydefect 0.10.1 for the correction", "known_error": "Hydrogen's levels were 0.13 eV from measured ones on average in eight semiconductors, though in wide gaps it came out deep where a shallow state is also seen."}, "notes": ["Charges from +1 to −1 were calculated, in a supercell of 48 atoms whose images lie 11.3 Å apart. There, at one mean-value k-point, away from Γ, VASP relaxed ten defect structures with PBEsol, and then, with r²SCAN+rVV10, the best at each charge that the defect held. A relaxation stops, often at its first step in the second functional, once it is predicted to gain under 4 meV more in the first or 8 meV in the second, and that gain is counted. One that runs out of steps may have up to 50 meV left. The size correction (after Kumagai and Oba) uses a static permittivity of 7.2 to 14.5 by axis.", "Only its likeliest places were calculated, so a lower one may have been missed. Only the nearest neighbours are listed, so longer bonds may be left out.", "The remaining notes are on the crystal's structure and ground state.", "Nd is calculated as trivalent, with its 4f electrons held in the core, so their moment and levels are left out. Its PAW file is pslibrary's, regenerated with an added f projector that was set by agreement with VASP.", "The gap in r²SCAN+rVV10 is usually too narrow, but the 4f levels that are left out, above all Pr's and Tb's, can really lie inside a wide gap, and make the real one narrower still."], "caution": "The crystal's structure or ground state is in some doubt; see the notes after the results.", "values": {"host_band_gap_eV": 3.87, "stable_charges": [1, -1], "transition_levels": [{"charges": "+1/-1", "above_valence_band_eV": 2.63, "below_conduction_band_eV": 1.23}]}, "structure": {"cell": {"a": 4.17, "c": 21.857}, "sites": [["K", "3a", 0, 0, 0], ["Nd", "3b", 0, 0, 0.5], ["S", "6c", 0, 0, 0.237]], "relaxed_in": "r²SCAN+rVV10", "starting_structure": "a measured one from the Crystallography Open Database"}, "ground_state": {"method": "r²SCAN+rVV10", "program": "our DFT code", "energy_above_hull_meV_per_atom": 0, "magnetic_order_without_4f_moments": "none"}, "notes_on_the_results": {"notes": ["VASP then ran DD-RSH-CAM on four of the defect's structures and on the perfect cell, with the atoms held. Those are the states that were stable in r²SCAN or might become so, and the hybrid hasn't tested any other charge. The valence-band top is the perfect cell's highest level, moved by r²SCAN's step from its k-point to the true top, and the gap of 3.9 eV is DD-RSH-CAM's by our DFT code. The 4f electrons of Nd are held in the core, so any band edge, level or trapping that they would bring is left out. DD-RSH-CAM's share of exact exchange falls from 100% at short range to 22% at long range, which is the inverse of the crystal's electronic permittivity, and is half way between at 0.4 Å.", "As the Fermi level rises through the gap, the defect's charge goes from +1 to −1. (+1/−1) lies 2.63 eV above the valence-band top and 1.23 eV below the conduction-band bottom. It takes more than one electron at once (negative U), and there the charge 0 lies 0.65 eV higher.", "Counting from the valence-band top, the study from r²SCAN+rVV10's energies, in HSE06's gap of 3.1 eV, has (+1/−1) at 2.05 eV. That puts (+1/−1) 1.08 eV below HSE06's conduction-band bottom.", "At a charge of +1, it has 1 S at 1.33 Å. At a charge of −1, it has 3 Nd at 2.32 Å, 4 S at 2.59 to 2.71 Å and 1 K at 2.82 Å.", "The remaining notes are on the crystal's structure and ground state.", "Learned potentials relaxed some other structures of this formula and put them higher, and DFT didn't calculate them, so one may still be lower."]}, "run_times": {"this_property": ["Our DFT code, r²SCAN DFPT permittivity and Born charges with their ground state (4 atoms, 108 k-points, 144-point k-mesh for the field's response in a reduced basis, 400-point k-mesh for the sum of the electric susceptibility): 47 s on 4 vCPUs (AMD EPYC).", "Our DFT code, RPA@r²SCAN dielectric matrix at one q-point with its ground state (4 atoms, 4 k-points, 985 empty bands, 150 eV screening cutoff): 8 s on 16 vCPUs (Intel Xeon).", "Our DFT code, DD-RSH-CAM single point (4 atoms, 108 k-points): 18 s on 16 vCPUs (Intel Xeon).", "Our DFT code, r²SCAN single point, 2 runs (4 atoms): 9 s (108 k-points) and 13 s (392 k-points) on 4 vCPUs (Intel Xeon).", "Our DFT code, r²SCAN single point with band energies, 3 runs (4 atoms): from 6 s (108 k-points, bands at 8 k-points) to 12 s (196 k-points, bands at 4 k-points) on 4 vCPUs (Intel Xeon), summing to 28 s.", "Our DFT code, HSE06 single point (4 atoms, 108 k-points): 22 s on 16 vCPUs (Intel Xeon).", "Our DFT code, r²SCAN DFPT Γ-point phonons, permittivity and Born charges with their ground state (4 atoms, 108 k-points, 144-point k-mesh for the field's response in a reduced basis, 400-point k-mesh for the sum of the electric susceptibility): 4.4 min on 4 vCPUs (Intel Xeon).", "pydefect, finite-size charge corrections, 17 runs: 2 to 3 s each on 4 vCPUs, summing to 48 s.", "Its runs, timed or not, include those on the perfect crystal, and the semilocal search for the defect's structures."]}}